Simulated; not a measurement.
{"material": "amorphous SiO₂/largely crystalline HfO₂ with an oxide layer of 75% Mo and 25% La", "family": "dipole layers between amorphous silica and largely crystalline hafnia", "design": {"dopant": "Mo", "codopant": "La", "share": 25}, "added_cations_1e14_per_cm2": {"La": 1.81, "Mo": 5.44}, "method": "Learned potentials made this structure. NEP89 quenched the two films, and PET-MAD relaxed them, and then, with every mass set to 25 u, melted the middle of the stack at 5000 K, held it at 3200 K for 4.5 ps, cooled it to 1400 K in 9 ps and then to 100 K, and relaxed it. r²SCAN at 500 eV (PAW, Γ point, dipole correction) then relaxed it for up to 12 steps, towards 0.12 eV/Å. Atoms tagged 0 stayed where the potentials put them, and those tagged 2 moved as one body. The undoped stacks' and crystalline oxides' values were calculated beforehand in the DFT code, with the same PAW files. A threshold shift is the vacuum step of a blank, which is the same stack with a layer of HfO₂, less this stack's.", "check_against_measurements": "This method missed its check: for six elements, differences between mean shifts were 0.32 V off, where 0.25 was allowed and predicting no change gives 0.44. That supports a large change's direction, and not its size. The other quantities are unchecked. No measured shift was compared for Mo.", "limits": "There is no silicon channel, gate metal or fixed charge, and the layer was put at the interface by hand. The potentials have no explicit long-range electrostatics. PET-MAD's energies favour large dipoles more than r²SCAN's do, so it probably exaggerates differences between layers. The slab's free faces can set its gap. The melt's height is fixed by an assumed volume for each oxide, which the added thickness mostly repeats.", "note": "This is one small glass. Its step scatters from glass to glass by 0.6 to 1.2 V, depending on the layer, so only the mean of many is a prediction. A state's shares are as the DFT code divides it among the atoms, and another division would give other shares.", "zero_of_the_shifts": "The blank only adds HfO₂ to HfO₂, which should shift nothing, yet its vacuum step lies 0.26 ± 0.05 V from that of the stack with no layer, for an unknown cause. So the zero of these shifts is unsure by about that much, and those from the blank were mostly more negative than the measured ones.", "threshold_shift_of_all_cells_V": {"mean": -0.326, "standard_error": 0.084, "cells": 125, "mean_from_the_stack_with_no_layer": -0.053}, "r2SCAN": {"vacuum_step_hafnia_less_silica_eV": -0.858, "slab_gap_eV": 2.728, "highest_filled_state_shares": {"Si": 0.0, "O": 0.95, "Hf": 0.05, "Mo": 0.0, "La": 0.0}, "lowest_empty_state_shares": {"Si": 0.0, "O": 0.41, "Hf": 0.0, "Mo": 0.57, "La": 0.01}, "threshold_shift_V": -0.743, "largest_force_left_eV_per_angstrom": 0.152, "dopants": {"La": {"effective_coordination_number": 6.49, "oxygen_bond_angstrom": 2.492, "share_of_its_oxygens_on_Si": 0.07, "share_of_its_oxygens_on_Hf": 0.29}, "Mo": {"effective_coordination_number": 3.75, "oxygen_bond_angstrom": 1.769, "share_of_its_oxygens_on_Si": 0.05, "share_of_its_oxygens_on_Hf": 0.32}}, "Si_O_Si_bridges": 47, "oxygens_on_one_Si": 2, "O_O_bonds": 0}, "structure_from_the_learned_potentials": {"cell_angstrom": [10.5, 10.5, 30.0], "elements": "Si Si Si Si O Si O O O O O O O O Si O Si O O O O Si Si O Si O Si Si O Si O Si O O Si O O Si Si O Si O O O Si O Si O O O O O O O O Si O O O Si O O O O O O Si O O O Si O O O O Hf Hf Hf O O Hf O Hf O Hf O O Hf O O Hf Hf O O Hf Hf O O Hf Hf O O O O Hf O O Hf O Hf O O Hf O O O O O O O Hf O O O O Hf Hf O O O O O Hf Hf O O O O O O O O Hf Hf O O O O Mo O O Mo O O La O O O O La O O O Mo Mo Mo O O Mo O O O O", "tags": "10110101010010101001100110010000001010010001110011011111001011010101111012222222211112211112212111111122111221212121221211121121221112221212222211111111111111111111111111111", "positions_angstrom": [[5.314, 10.24, 11.486], [0.029, 0.477, 6.006], [5.505, 2.718, 11.719], [1.454, 1.021, 9.701], [0.359, 4.674, 5.367], [8.339, 2.834, 11.199], [9.82, 3.483, 7.389], [8.473, 1.23, 11.402], [0.684, 6.24, 7.577], [6.832, 9.643, 11.685], [0.181, 1.954, 5.355], [3.672, 9.9, 7.658], [10.327, 7.417, 9.977], [10.15, 7.222, 5.378], [4.638, 3.932, 9.257], [7.643, 7.976, 5.456], [10.337, 6.102, 8.98], [6.54, 6.491, 7.254], [8.519, 3.264, 5.086], [5.045, 10.32, 9.883], [1.402, 8.527, 11.87], [5.299, 6.483, 8.266], [2.772, 0.63, 7.057], [4.359, 3.652, 12.374], [8.263, 10.175, 11.067], [7.267, 3.893, 7.308], [9.726, 9.904, 8.527], [3.192, 4.535, 11.668], [4.418, 3.445, 7.758], [9.18, 8.419, 5.883], [9.658, 9.838, 5.207], [4.358, 3.107, 6.187], [4.987, 6.878, 5.175], [2.139, 1.494, 8.285], [0.512, 3.755, 11.005], [1.559, 10.446, 6.215], [0.225, 8.615, 14.802], [0.732, 6.16, 5.947], [6.57, 6.749, 5.666], [5.28, 7.984, 8.845], [3.713, 6.039, 5.838], [9.44, 8.628, 7.502], [3.912, 6.239, 7.442], [5.348, 2.759, 10.097], [4.258, 9.209, 8.988], [3.502, 6.09, 12.105], [8.556, 4.02, 8.263], [9.779, 0.637, 7.451], [5.309, 1.188, 12.186], [9.78, 6.945, 12.631], [2.232, 6.563, 5.445], [0.715, 2.312, 10.281], [5.514, 5.307, 9.339], [9.382, 9.264, 11.806], [8.297, 3.17, 9.609], [10.391, 7.941, 11.552], [7.074, 5.351, 5.015], [8.817, 5.601, 8.586], [9.613, 3.616, 11.809], [9.993, 3.36, 5.778], [0.478, 4.908, 9.879], [2.39, 0.423, 10.9], [3.708, 4.437, 5.49], [0.53, 10.182, 9.433], [3.584, 1.677, 6.098], [1.696, 4.088, 12.063], [7.146, 3.866, 5.684], [3.272, 4.314, 10.056], [2.985, 8.621, 9.808], [8.414, 9.946, 9.478], [2.635, 9.328, 11.222], [5.812, 2.971, 5.454], [0.684, 2.814, 21.099], [0.672, 6.64, 24.932], [7.676, 6.64, 24.925], [4.175, 0.021, 23.454], [5.924, 2.686, 24.555], [7.675, 0.023, 23.456], [5.925, 4.156, 23.162], [9.427, 6.685, 22.969], [9.424, 2.686, 24.561], [8.674, 10.11, 15.458], [4.152, 9.56, 19.623], [7.699, 2.822, 21.018], [0.61, 9.52, 19.585], [5.926, 6.684, 22.969], [9.425, 4.157, 23.171], [4.012, 4.206, 19.725], [2.403, 8.424, 19.334], [5.841, 3.436, 19.519], [7.682, 9.605, 19.652], [7.675, 5.271, 23.452], [7.671, 3.834, 24.982], [4.261, 5.556, 21.187], [0.675, 5.273, 23.457], [7.812, 4.258, 19.514], [2.437, 5.622, 19.196], [7.647, 8.126, 21.111], [0.58, 4.296, 19.643], [2.359, 1.656, 20.877], [5.83, 8.365, 19.304], [5.797, 3.452, 15.254], [2.421, 1.437, 22.972], [2.424, 9.409, 23.171], [9.415, 1.686, 20.845], [0.673, 0.263, 21.274], [2.381, 3.06, 19.161], [0.673, 0.024, 23.458], [5.926, 1.434, 22.972], [5.985, 6.98, 20.849], [2.421, 6.688, 22.974], [9.48, 3.076, 19.282], [4.175, 5.272, 23.453], [0.75, 5.543, 21.286], [4.176, 6.638, 24.927], [6.658, 6.086, 18.887], [9.424, 9.408, 23.166], [4.176, 3.831, 24.98], [4.11, 0.265, 21.297], [5.926, 9.406, 23.165], [5.925, 1.757, 20.879], [7.678, 0.326, 21.352], [7.575, 5.536, 21.268], [0.674, 1.391, 24.932], [9.44, 5.583, 19.428], [9.419, 6.979, 20.86], [2.424, 2.685, 24.558], [9.348, 0.343, 19.367], [7.673, 9.082, 24.982], [0.672, 9.083, 24.983], [0.68, 8.06, 21.108], [2.393, 0.428, 19.285], [2.414, 7.009, 20.812], [2.423, 7.936, 24.559], [4.175, 9.08, 24.981], [0.675, 3.834, 24.985], [9.421, 8.363, 19.366], [7.675, 1.391, 24.931], [4.068, 2.766, 21.144], [4.174, 1.389, 24.926], [2.425, 4.158, 23.168], [9.424, 1.437, 22.975], [5.925, 7.934, 24.555], [9.424, 7.935, 24.555], [7.63, 6.667, 16.116], [2.666, 3.601, 16.06], [3.416, 0.284, 15.086], [6.999, 3.274, 12.001], [10.398, 10.032, 15.777], [4.436, 5.518, 14.697], [4.026, 9.824, 17.439], [6.69, 7.345, 17.447], [5.127, 7.579, 16.702], [0.617, 9.888, 17.462], [8.374, 8.01, 14.088], [4.841, 1.949, 17.316], [0.718, 0.988, 15.256], [6.097, 7.177, 13.308], [5.956, 9.71, 15.131], [2.454, 1.379, 17.062], [3.608, 8.121, 14.524], [7.344, 3.712, 17.501], [2.236, 6.399, 16.147], [4.363, 9.455, 15.684], [4.425, 6.769, 13.601], [2.364, 5.008, 17.083], [7.534, 8.891, 17.591], [5.954, 0.386, 19.439], [5.66, 3.454, 16.928], [4.179, 8.06, 21.1], [0.703, 4.577, 17.567], [4.073, 9.319, 12.075], [4.377, 4.739, 17.659]]}, "structure_after_r2SCAN": {"cell_angstrom": [10.5, 10.5, 30.0], "elements": "Si Si Si Si O Si O O O O O O O O Si O Si O O O O Si Si O Si O Si Si O Si O Si O O Si O O Si Si O Si O O O Si O Si O O O O O O O O Si O O O Si O O O O O O Si O O O Si O O O O Hf Hf Hf O O Hf O Hf O Hf O O Hf O O Hf Hf O O Hf Hf O O Hf Hf O O O O Hf O O Hf O Hf O O Hf O O O O O O O Hf O O O O Hf Hf O O O O O Hf Hf O O O O O O O O Hf Hf O O O O Mo O O Mo O O La O O O O La O O O Mo Mo Mo O O Mo O O O O", "tags": "10110101010010101001100110010000001010010001110011011111001011010101111012222222211112211112212111111122111221212121221211121121221112221212222211111111111111111111111111111", "positions_angstrom": [[5.337, 10.201, 11.46], [0.029, 0.477, 6.006], [5.524, 2.663, 11.697], [1.463, 1.021, 9.706], [0.359, 4.674, 5.367], [8.353, 2.79, 11.193], [9.82, 3.483, 7.389], [8.49, 1.187, 11.409], [0.684, 6.24, 7.577], [6.835, 9.59, 11.626], [0.181, 1.954, 5.355], [3.672, 9.9, 7.658], [10.364, 7.444, 9.912], [10.15, 7.222, 5.378], [4.649, 3.922, 9.256], [7.643, 7.976, 5.456], [10.341, 6.096, 8.974], [6.54, 6.491, 7.254], [8.519, 3.264, 5.086], [5.038, 10.321, 9.865], [1.422, 8.54, 11.866], [5.299, 6.483, 8.266], [2.772, 0.63, 7.057], [4.34, 3.538, 12.358], [8.279, 10.121, 11.084], [7.267, 3.893, 7.308], [9.726, 9.904, 8.527], [3.21, 4.481, 11.677], [4.418, 3.445, 7.758], [9.18, 8.419, 5.883], [9.658, 9.838, 5.207], [4.358, 3.107, 6.187], [4.987, 6.878, 5.175], [2.139, 1.494, 8.285], [0.513, 3.753, 11.012], [1.559, 10.446, 6.215], [0.611, 7.708, 15.072], [0.732, 6.16, 5.947], [6.57, 6.749, 5.666], [5.279, 7.981, 8.843], [3.713, 6.039, 5.838], [9.44, 8.628, 7.502], [3.912, 6.239, 7.442], [5.361, 2.737, 10.076], [4.255, 9.204, 8.984], [3.619, 5.996, 12.163], [8.556, 4.02, 8.263], [9.779, 0.637, 7.451], [5.359, 1.141, 12.166], [9.943, 6.824, 12.517], [2.232, 6.563, 5.445], [0.733, 2.318, 10.281], [5.517, 5.302, 9.335], [9.4, 9.191, 11.792], [8.316, 3.149, 9.603], [10.44, 7.926, 11.493], [7.074, 5.351, 5.015], [8.817, 5.601, 8.586], [9.617, 3.582, 11.815], [9.993, 3.36, 5.778], [0.466, 4.909, 9.889], [2.408, 0.422, 10.891], [3.708, 4.437, 5.49], [0.534, 10.192, 9.425], [3.584, 1.677, 6.098], [1.7, 4.091, 12.068], [7.146, 3.866, 5.684], [3.285, 4.295, 10.062], [2.985, 8.617, 9.804], [8.426, 9.935, 9.482], [2.662, 9.329, 11.224], [5.812, 2.971, 5.454], [1.224, 2.365, 21.071], [1.202, 6.187, 24.908], [8.206, 6.187, 24.9], [4.706, -0.432, 23.43], [6.455, 2.233, 24.53], [8.205, -0.43, 23.432], [6.455, 3.703, 23.138], [9.957, 6.232, 22.945], [9.954, 2.232, 24.537], [9.463, 9.748, 15.304], [4.69, 9.103, 19.606], [8.227, 2.365, 21.003], [1.154, 9.056, 19.582], [6.456, 6.231, 22.945], [9.956, 3.703, 23.146], [4.548, 3.747, 19.714], [2.943, 7.96, 19.308], [6.369, 2.962, 19.49], [8.231, 9.148, 19.627], [8.206, 4.818, 23.427], [8.201, 3.38, 24.958], [4.79, 5.104, 21.168], [1.205, 4.82, 23.433], [8.336, 3.794, 19.506], [2.975, 5.164, 19.178], [8.182, 7.674, 21.082], [1.104, 3.844, 19.62], [2.896, 1.204, 20.843], [6.372, 7.907, 19.279], [6.316, 3.109, 15.236], [2.952, 0.984, 22.948], [2.954, 8.956, 23.146], [9.948, 1.235, 20.827], [1.224, -0.185, 21.246], [2.916, 2.61, 19.121], [1.203, -0.43, 23.433], [6.457, 0.98, 22.947], [6.52, 6.528, 20.841], [2.951, 6.234, 22.949], [10.006, 2.621, 19.263], [4.705, 4.819, 23.429], [1.281, 5.094, 21.257], [4.707, 6.185, 24.903], [7.14, 5.611, 18.913], [9.954, 8.955, 23.141], [4.706, 3.378, 24.956], [4.649, -0.184, 21.266], [6.456, 8.952, 23.141], [6.456, 1.294, 20.854], [8.207, -0.127, 21.32], [8.11, 5.084, 21.255], [1.204, 0.938, 24.908], [9.957, 5.126, 19.414], [9.955, 6.521, 20.843], [2.955, 2.232, 24.533], [9.891, -0.115, 19.36], [8.204, 8.629, 24.958], [1.202, 8.63, 24.958], [1.221, 7.61, 21.094], [2.962, -0.026, 19.24], [2.954, 6.554, 20.793], [2.954, 7.482, 24.534], [4.706, 8.627, 24.957], [1.205, 3.38, 24.96], [9.973, 7.9, 19.348], [8.205, 0.937, 24.907], [4.593, 2.319, 21.128], [4.704, 0.936, 24.902], [2.955, 3.705, 23.144], [9.954, 0.983, 22.951], [6.455, 7.481, 24.53], [9.954, 7.481, 24.531], [8.094, 6.125, 16.156], [3.178, 3.143, 16.058], [4.522, 0.092, 15.058], [7.007, 3.246, 11.977], [11.108, 9.331, 15.734], [4.922, 5.218, 14.583], [4.589, 9.386, 17.387], [7.193, 6.873, 17.481], [5.647, 7.136, 16.727], [1.151, 9.459, 17.466], [8.74, 7.559, 14.276], [5.418, 1.534, 17.286], [1.76, -0.032, 15.036], [6.401, 6.895, 13.097], [6.772, 9.023, 15.131], [3.079, 0.895, 16.986], [4.13, 7.918, 14.582], [7.891, 3.298, 17.475], [2.799, 5.94, 16.114], [5.128, 9.101, 15.667], [4.778, 6.518, 13.557], [2.888, 4.563, 17.073], [8.091, 8.407, 17.564], [6.492, -0.072, 19.408], [6.205, 3.059, 16.91], [4.715, 7.616, 21.08], [1.212, 4.195, 17.549], [4.095, 9.3, 12.064], [4.91, 4.306, 17.647]]}, "run_times": ["melt and quench of 2 cells with the learned potential PET-MAD, 64 runs (173 atoms): 2,351 to 5,609 s each on 4 vCPUs (AMD EPYC, Intel Xeon).", "r²SCAN relaxation, 127 runs (173 atoms): 161 to 933 s each on 16 vCPUs (AMD EPYC, Intel Xeon).", "HSE06 single point, 4 runs (173 atoms): 524 to 1,061 s each on 16 vCPUs (AMD EPYC, Intel Xeon)."]}